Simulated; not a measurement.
{"formula": "MnHC2O3", "space_group": "P2_1/c", "property": "magnetic ordering temperature, exchange couplings and magnons", "method": {"name": "r²SCAN fit to collinear orders' energies, with a classical Monte Carlo", "program": "The DFT code and UppASD 6.0.2", "known_error": "On insulators in our tests, it came within a quarter of the measured ordering temperature for 8 of 17, and was mostly too high."}, "notes": ["The couplings are from the energies of collinear orders, with the relaxed crystal held. 14 runs were made, in cells of up to 56 atoms. The k-meshes have 20 to 48 points.", "The Curie–Weiss temperature is much rougher than an ordering temperature, and can have the wrong sign where couplings compete.", "A coupling's neighbours are the number of such pairs that an atom of its first site has, on average.", "The model lacks the coupling between spins two steps apart along a row of neighbours that repeats every 3.37 Å. Where other fits of ours had such a coupling, it made 23 of 149 otherwise stable orders unstable, so a spiral isn't ruled out for the crystal.", "With the same couplings, quantum spins S would have mean-field and Curie–Weiss temperatures (S + 1)/S times as large as these classical ones.", "For Cr, Mn, Fe and Ni, r²SCAN's couplings are about 1.2 to 2.2 times too strong (judging by Alaei et al., arXiv:2504.15764). Classical spins order too low, which partly hides that in the temperature.", "The remaining notes are on the crystal's structure and ground state.", "r²SCAN can choose the wrong magnetic order, or give one to a crystal that really has none."], "caution": "Some of these results are doubtful; see the notes after them.", "values": {"neel_temperature_K": null, "mean_field_temperature_K": 47, "curie_weiss_temperature_K": -68, "model_keeps_the_order": true, "magnon_bandwidth_meV": 5.7, "fastest_magnon_speed_km_per_s": 1.2, "mean_spins_with_what_they_induce_μB": {"Mn": 5.0}, "chief_couplings": [{"pair": "Mn–Mn", "distance_Å": 3.19, "neighbours": 1, "spins": "opposed", "J_meV": -3.81}, {"pair": "Mn–Mn", "distance_Å": 3.22, "neighbours": 1, "spins": "parallel", "J_meV": -2.65}, {"pair": "Mn–Mn", "distance_Å": 3.37, "neighbours": 2, "spins": "opposed", "J_meV": -5.51}]}, "structure": {"cell": {"a": 3.365, "b": 10.214, "c": 8.686, "beta": 102.14}, "sites": [["Mn", "4e", 0.2025, 0.1159, 0.4202], ["H", "4e", 0.1407, 0.6422, 0.8314], ["C", "4e", 0.3517, 0.082, 0.9451], ["C", "4e", 0.4439, 0.5491, 0.3935], ["O", "4e", 0.1691, 0.1794, 0.8774], ["O", "4e", 0.2198, 0.5971, 0.9316], ["O", "4e", 0.3791, 0.6092, 0.2641]], "relaxed_in": "r²SCAN", "starting_structure": "a measured one from the Crystallography Open Database"}, "ground_state": {"method": "r²SCAN", "program": "dft", "energy_above_hull_meV_per_atom": 245, "magnetic_order": "antiferromagnetic"}, "notes_on_the_results": {"notes": ["They are fitted to E = −Σ J e·e over pairs of unit vectors, so a positive J favours parallel spins. There are 7 couplings, out to 6.4 Å, which take in those of longer bonds. Of the couplings, 4 are too small to tell from none, and taken as none. The fit has no separate term for 2 bonds within that reach. The fit misses the energies by 0.92 meV per spin, where those energies span 16 meV per spin. So large a misfit could hide weak couplings that matter, so the results are rough.", "All of one atom's couplings add up to: Mn +12.2 meV. In such a sum each counts as positive where it favours this order. In the model, parallel spins lie 15 meV per spin above this order, with the structure held.", "In the model this order is stable against every small turn, so no spiral, canting or other order lies lower.", "In a classical Monte Carlo (UppASD) it orders at 1.2 K, against 47 K in mean field. Its couplings of over a twentieth of the strongest join the spins only into chains. The Monte Carlo's figure then rests on what little holds the order together, and on the shape of the sample that was simulated, so it isn't given as a value. Whether and where the real crystal orders would also depend on quantum fluctuations and on the anisotropy, which is left out.", "The magnons are from linear spin-wave theory without anisotropy. The long waves' speed in the slowest direction couldn't be settled.", "The remaining notes are on the crystal's structure and ground state.", "Without a U, the gap in r²SCAN of a compound with moments on an open d shell can be several times too narrow."]}, "run_times": {"this_property": ["r²SCAN single point, 14 runs (spin-polarised): from 10 s to 20 s (both of those: 56 atoms, 20 k-points) on 16 vCPUs (AMD EPYC), summing to 3.7 min.", "UppASD, classical Heisenberg Monte Carlo temperature scan with the model's ground state and spin waves (8 spins and 16 couplings per cell, supercells of some thousands of spins): 54 s on 16 vCPUs (AMD EPYC).", "Together these used 74 vCPU-minutes."]}}